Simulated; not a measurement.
{"formula": "Co", "space_group": "P6_3/mmc", "property": "relaxed structure and ground state", "method": {"name": "PBEsol", "program": "dft", "in_general": "The crystal is relaxed with density functional theory in a plane-wave PAW code, using PBEsol, a GGA functional, with spin. DFT starts from a learned potential's guess (PET-MAD or PET-OMat) where that lies near the starting structure, and from the starting structure too where the guess goes far. A few collinear magnetic orders are tried wherever a moment survives, and the relaxation keeps the starting symmetry unless such an order lowers it. All this is at 0 K, for perfectly ordered crystals, without zero-point energy, spin–orbit coupling, a Hubbard U or long-range dispersion forces."}, "values": {"volume_Å3_per_atom": 10.37, "density_g_per_cm3": 9.43, "formation_energy_eV_per_atom": 0.0, "band_gap_eV": 0.0, "magnetic_order": "ferromagnetic", "net_spin_moment_μB_per_formula_unit": 1.57, "largest_atomic_spin_moment_μB": 1.64}, "structure": {"cell": {"a": 2.457, "c": 3.968}, "sites": [["Co", "2c", "1/3", "2/3", 0.25]], "relaxed_in": "PBEsol", "starting_structure": "a measured one from the Crystallography Open Database", "before_relaxation": {"space_group": "P6_3/mmc", "cell": {"a": 2.507, "c": 4.07}, "sites": [["Co", "2c", "1/3", "2/3", 0.25]]}}, "measured": ["Measured at an unlisted temperature: a = 2.507 Å and c = 4.070 Å (Taylor and Floyd, Acta Crystallographica, 1950; COD 9010967). The relaxed volume is 6.4% smaller."], "notes_on_the_results": {"notes": ["Relaxed Co: space group P6_3/mmc, 2 atoms in the primitive cell, 10.37 Å³ per atom, 9.43 g/cm³", "Neighbours: Co has 12 Co (6 at 2.44 and 6 at 2.46 Å) [anticuboctahedron].", "Formation energy: 0.000 eV per atom, from ferromagnetic hcp Co (space group P6_3/mmc).", "Magnetism: ferromagnetic, with a net moment of 1.57 μB per formula unit (μ₀M = 1.769 T). The moments within atomic spheres, whose radii are about 0.4 of each atom's shortest bond and so grow with it, are Co 1.64 μB.", "This is the lowest state found from nine collinear starts. On the structure relaxed from parallel spins, rougher runs with fewer k-points give the states these energies in meV per Co, by the share of Co–Co pairs that are opposed: parallel, 0; half at 2.44 Å, none at 2.46 Å and half at 3.46 Å, +113; 1/3 at 2.44 Å, 2/3 at 2.46 Å and 2/3 at 3.46 Å (1.1 μB on Co), +159; 1/3 at 2.44 Å, 2/3 at 2.46 Å and all at 3.46 Å (0.9 μB on Co), +176. With each relaxed and with the full k-points, the best other state lies 104 meV per Co higher. The list leaves out further states, from +187 up.", "Band gap (PBEsol): none, so it is a metal. The density of states at the Fermi level, averaged over about 0.1 eV, is 0.83 per eV per atom. Its spin polarisation is 62%, in favour of the minority spin."]}, "run_times": {"this_calculation": ["PBEsol single point, 13 runs: from 3 s (2 atoms, 3,179 k-points, light settings) to 18 s (8 atoms, 1,100 k-points, spin-polarised, light settings) on 4 vCPUs, summing to 98 s.", "PBEsol relaxation, 3 runs (spin-polarised): from 6 s (4 atoms, 1,125 k-points, 7 steps) to 27 s (2 atoms, 12,393 k-points, 6 steps) on 4 vCPUs, summing to 46 s.", "PBEsol relaxation (4 atoms, 6,075 k-points, spin-polarised, 8 steps): 13 s on 16 vCPUs (AMD EPYC).", "PBEsol single point, 2 runs (2 atoms, 3,179 k-points, spin-polarised, light settings): 11 to 33 s each on 4 vCPUs.", "PBEsol single point with band energies (2 atoms, 12,393 k-points, bands at 695 k-points, spin-polarised): 21 s on 4 vCPUs (Intel Xeon).", "Together these used 17 vCPU-minutes."]}}